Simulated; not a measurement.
{"formula": "BaSr2Zn6", "space_group": "P6/mmm", "property": "electric field gradients and quadrupole couplings", "method": {"name": "r²SCAN", "program": "dft", "known_error": "In our tests on 74 crystals, 83 quadrupole couplings of various elements lay typically 10% from the measured ones, and within 25% four times in five, though small ones can be far off."}, "notes": ["The gradients are for atoms at rest. Vzz is the tensor's principal value of largest size. A coupling is the size of eQVzz/h, for the isotope's tabulated quadrupole moment Q (Stone, IAEA, INDC(NDS)-0833, 2021)."], "caution": "Some of these results are doubtful; see the notes after them.", "values": {"sites": {"Ba": {"Vzz_1e21_V_per_m2": -7.81, "asymmetry": 0.0, "isotope": "137Ba", "quadrupole_coupling_size_MHz": 44.5, "highest_NQR_line_MHz": 22.3}, "Sr": {"Vzz_1e21_V_per_m2": -2.23, "asymmetry": 0.0, "isotope": "87Sr", "quadrupole_coupling_size_MHz": 16.4, "highest_NQR_line_MHz": 2.74}, "Zn": {"Vzz_1e21_V_per_m2": 6.77, "asymmetry": 0.05, "Vzz_axis": "along c", "isotope": "67Zn", "quadrupole_coupling_size_MHz": 20.0, "highest_NQR_line_MHz": 5.99}}}, "structure": {"cell": {"a": 7.845, "c": 4.421}, "sites": [["Ba", "1a", 0, 0, 0], ["Sr", "2c", "1/3", "2/3", 0], ["Zn", "6k", 0.3377, 0, 0.5]], "relaxed_in": "r²SCAN", "starting_structure": "a calculated one from the Alexandria database"}, "ground_state": {"method": "r²SCAN", "program": "dft", "energy_above_hull_meV_per_atom": 13, "magnetic_order": "none"}, "notes_on_the_results": {"notes": ["At Ba and Sr, a coarser mesh of k-points may change the gradient by up to a quarter, or by 0.04 × 10²¹ V/m² where it is small."]}, "run_times": {"this_property": ["r²SCAN single point with electric field gradients (9 atoms, 2,299 k-points): 17 s on 16 vCPUs (AMD EPYC).", "r²SCAN single point with electric field gradients (9 atoms, 960 k-points): 19 s on 4 vCPUs (AMD EPYC).", "Together these used 5.8 vCPU-minutes."]}}